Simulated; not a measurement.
{"formula": "WMo3Te6Se2", "space_group": "P3m1", "property": "orbital make-up of the electronic states", "method": {"name": "r²SCAN+rVV10, with Löwdin's projections of the states", "program": "our DFT code", "known_error": "In our tests on 61 crystals, our DFT code and VASP agreed within 0.05 eV on a centre and 1 point on a share nine times in ten, but another choice of orbitals often changes a share by 10 to 60% of itself, and typically moves a centre by 0.1 eV, or by 0.3 for an early metal's d and 0.7 for a metal's p."}, "notes": ["Our DFT code projects the states on free atoms' orbitals, made orthogonal by Löwdin's method, and our own script averages over energy, so counts and shares are approximate.", "A shell's centre is the mean energy of the middle 80% of its filled states, over all its element's atoms, and its marks are the means around their 10% and 90% points. Its count includes its share of the bonds, so a formally empty shell has one too.", "Energies are from the valence-band top, and states are counted down to −17 eV. A shell may have gaps between its marks, so its centre is a mean and needn't be a level. Weight in a distant band can pull a mark far out, and the centre too.", "The shares of the highest filled and the lowest empty state are means over any states that are degenerate with them. Those within 0.3 eV can differ, since a flatter band nearby can outweigh that state.", "The rest of the states lies in shells that aren't named, such as most elements' outer s, or in no orbital, as between the atoms. Most metals' empty p shells aren't projected on, so their neighbours' counts and shares take in part of that weight.", "These states are calculated without spin–orbit coupling, which would split Se 4p, Te 5p and W 5d, and could mix or swap the make-up of the band edges.", "The remaining notes are on the crystal's structure and ground state.", "With spin–orbit coupling a gap in r²SCAN+rVV10 is usually too narrow, so it needn't be nearer the real one than the gap without."], "caution": "The crystal's structure or ground state is in some doubt; see the notes after the results.", "values": {"filled_shells": {"W 5d": {"electrons_per_atom": 5.2, "centre_eV": -2.42, "lower_mark_eV": -6.7, "upper_mark_eV": -0.5}, "Mo 4d": {"electrons_per_atom": 5.4, "centre_eV": -2.63, "lower_mark_eV": -6.5, "upper_mark_eV": -0.7}, "Te 5s": {"electrons_per_atom": 1.8, "centre_eV": -11.37, "lower_mark_eV": -12.7, "upper_mark_eV": -6.6}, "Te 5p": {"electrons_per_atom": 4.1, "centre_eV": -3.19, "lower_mark_eV": -5.5, "upper_mark_eV": -0.9}, "Se 4p": {"electrons_per_atom": 4.2, "centre_eV": -3.79, "lower_mark_eV": -5.7, "upper_mark_eV": -1.8}}, "shares_within_0.3_eV_of_the_valence_band_top_percent": {"Mo 4d": 41, "W 5d": 31, "Te 5p": 20, "Se 4p": 2, "Te 5s": 1, "the rest": 4}, "shares_within_0.3_eV_of_the_conduction_band_bottom_percent": {"Mo 4d": 84, "Se 4p": 10, "the rest": 5}, "shares_of_the_highest_filled_state_percent": {"W 5d": 67, "Te 5p": 16, "Mo 4d": 14, "the rest": 4}, "shares_of_the_lowest_empty_state_percent": {"Mo 4d": 85, "Se 4p": 9, "the rest": 7}}, "structure": {"cell": {"a": 3.479, "c": 27.849}, "sites": [["W", "1a", 0, 0, 0], ["Mo", "1a", 0, 0, 0.4858], ["Mo", "1b", "1/3", "2/3", 0.2429], ["Mo", "1b", "1/3", "2/3", 0.7428], ["Te", "1a", 0, 0, 0.6775], ["Te", "1a", 0, 0, 0.8081], ["Te", "1b", "1/3", "2/3", 0.0655], ["Te", "1b", "1/3", "2/3", 0.4205], ["Te", "1b", "1/3", "2/3", 0.5511], ["Te", "1b", "1/3", "2/3", 0.9345], ["Se", "1a", 0, 0, 0.1853], ["Se", "1a", 0, 0, 0.3005]], "relaxed_in": "r²SCAN+rVV10", "starting_structure": "a calculated one from the Alexandria database"}, "ground_state": {"method": "r²SCAN+rVV10", "program": "our DFT code", "energy_above_hull_meV_per_atom": 44, "magnetic_order": "none"}, "notes_on_the_results": {"notes": ["The remaining notes are on the crystal's structure and ground state.", "In r²SCAN+rVV10, a gap as narrow as this crystal's is often half the real one, or less."]}, "run_times": {"this_property": ["Our DFT code, r²SCAN+rVV10 single point with density of states (12 atoms, 300 k-points, 972-point k-mesh for the density of states): 60 s on 16 vCPUs (AMD EPYC)."]}}